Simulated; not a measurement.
{"formula": "MgCd2Se2S", "space_group": "Cmc2_1", "property": "core-level binding energy in X-ray photoemission", "of": {"line": "S 2p3/2"}, "method": {"name": "HSE06 without the valence electrons' spin–orbit coupling, with a core electron taken out of one atom in a supercell of 48 atoms, and the valence electrons relaxed (ΔSCF)", "program": "dft", "known_error": "In our tests without moments, this calculation in HSE06 missed 25 measured lines of B to Ti by 0.45 eV on average, mostly on the low side."}, "notes": ["The hole leaves the supercell charged. The DFT code adds 0.35 eV for its periodic images, with the electrons' permittivity of 5.2 to 5.3 that it gives in r²SCAN.", "Counted from the valence band's top, an energy tells as much of that top as of the atom's charge, and a spectrum that is counted from the Fermi level would lie higher.", "The energies are the calculation's own, with no measured line to set their scale. In the supercell, the DFT code's search for a lower state of the electrons was off. Satellites, vibrations and surfaces are left out.", "The remaining notes are on the crystal's structure and ground state.", "The gap in r²SCAN+rVV10 is typically 20 to 30% too narrow, by our tests."], "structure": {"cell": {"a": 12.679, "b": 7.286, "c": 6.844}, "sites": [["Mg", "4a", 0, 0.153, 0], ["Cd", "8b", 0.1608, 0.3266, 0.4818], ["Se", "8b", 0.1607, 0.327, 0.869], ["S", "4a", 0, 0.1538, 0.3571]], "relaxed_in": "r²SCAN+rVV10", "starting_structure": "a calculated one from the Alexandria database"}, "values": {"binding_energy_from_the_valence_band_top_eV": 160.02, "counted_from": "the valence band's top"}, "ground_state": {"method": "r²SCAN+rVV10", "program": "dft", "energy_above_hull_meV_per_atom": 42, "magnetic_order": "none"}, "notes_on_the_results": {"notes": ["The same calculation in plain r²SCAN gives 162.41 eV. Part of that difference is the core's own, and alike in all of the element's crystals."]}, "run_times": {"this_property": ["HSE06 single point (12 atoms, 32 k-points): 36 s on 16 vCPUs (AMD EPYC).", "r²SCAN DFPT permittivity and Born charges with their ground state (12 atoms, 72 k-points, further k-points of its own for the field's response): 35 s on 16 vCPUs (AMD EPYC).", "pydefect, image-charge correction: 3 s on 4 vCPUs (AMD EPYC).", "HSE06 ΔSCF core-level binding energy from a ground state and a spin-polarised core-hole run (48 atoms, 8 k-points): 22 min on 32 vCPUs (AMD EPYC).", "r²SCAN+rVV10 single point (12 atoms, 32 k-points): 13 s on 4 vCPUs (AMD EPYC).", "r²SCAN single point (12 atoms, 32 k-points): 13 s on 4 vCPUs (AMD EPYC).", "r²SCAN ΔSCF core-level binding energy from a ground state and a spin-polarised core-hole run (48 atoms, 8 k-points): 3.0 min on 16 vCPUs (AMD EPYC).", "Together these used 13 vCPU-hours."]}}